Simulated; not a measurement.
{"formula": "CrFeRh2", "space_group": "Pmmm", "property": "magnetocrystalline anisotropy and orbital moments", "method": {"name": "r²SCAN with spin–orbit coupling, in the projected form, by second variation, summed by tetrahedra", "program": "dft", "known_error": "On 20 ferromagnetic metals in our tests, given their measured structures and orders, it had the measured easy direction for 16 and the anisotropy constant within a factor of two for 10, but another order can reverse its sign. r²SCAN has no unique form for spins that can tilt. On 60 random magnets with small cells, in the DFT code but with smearing, older PAW data and coarser k-meshes, the spin–orbit part in its multicollinear form, which we trust less, differed from the projected form's by a median of 21%, and had the other sign for 6. In the projected form, second variation came within 10% of self-consistent runs for 56 of the 58 of those that had both."}, "notes": ["In the calculated order, spins are opposed in all of the Cr–Fe pairs at 2.73 Å and in all of the Cr–Cr pairs at 2.73 Å. The real crystal's pattern can be another.", "The anisotropy is for 0 K, and includes the dipolar energy. We haven't tested the orbital moments against measurements.", "The remaining notes are on the crystal's structure and ground state.", "r²SCAN can give a metal moments that are too large, or that the real one lacks, and can choose the wrong order."], "values": {"anisotropy_constant_MJ_per_m3": 0.57, "anisotropy_energy_meV_per_magnetic_atom": 0.094, "easy_axis": "a", "hard_axis": "b", "direction_is_clear_of_the_k_point_error": true, "orbital_moments_μB": {"spins along a": {"Cr": 0.01, "Fe": 0.054}, "spins along c": {"Cr": 0.019, "Fe": 0.053}}}, "structure": {"cell": {"a": 2.73, "b": 3.561, "c": 5.451}, "sites": [["Cr", "1a", 0, 0, 0], ["Fe", "1c", 0, 0, 0.5], ["Rh", "2t", 0.5, 0.5, 0.2545]], "relaxed_in": "r²SCAN", "starting_structure": "a calculated one from the Alexandria database"}, "ground_state": {"method": "r²SCAN", "program": "dft", "energy_above_hull_meV_per_atom": null, "magnetic_order": "antiferromagnetic"}, "notes_on_the_results": {"notes": ["Spin–orbit coupling is added to the collinear state by second variation. In r²SCAN the spin moments within atomic spheres are Cr ±2.73, Fe ±3.23 μB. The magnetic atoms are taken to be those of Cr and Fe.", "The easiest direction is a. Spins along c cost 0.094 meV per magnetic atom more, and along b, the hardest, 0.286. The barrier between the first two is K = 0.57 MJ/m³, to within about 0.05 from the k-points and how they are summed.", "In meV per magnetic atom, the energy along c less that along a is made of +0.096 from spin–orbit coupling in second variation with smearing, −0.002 from removing the smearing and +0.000 from the dipolar fields between the atoms (without a sample's shape). Half the change in each element's spin–orbit energy is Cr +0.017, Fe +0.016, Rh +0.074. That splits what two elements cause together equally between them, and would add up to the first part if second order were exact.", "Orbital moments are means over a site's atoms, projected on orthogonalised (Löwdin) atomic orbitals, in second variation, and positive where parallel to the atom's spin.", "The dipolar part is summed over the spin density of the run without spin–orbit coupling. It leaves out each atom's field on itself, taking an atom to be all the points that lie nearest to it.", "In its projected form, r²SCAN sees the spin density only along the direction that is being tested, so a tilt of the spins away from that direction has no exchange field.", "The finest k-mesh has 3,456 points. The directions' energies are summed on it by tetrahedra, which have no smearing but converge more slowly with the k-mesh. The density, the spin and orbital moments and the elements' shares have a Gaussian smearing of 0.1 eV. The PAW data and the cutoff, of 561 eV, are the defaults of the DFT code.", "The remaining notes are on the crystal's structure and ground state.", "The energy above the hull isn't given."]}, "run_times": {"this_property": ["r²SCAN single point (8 atoms, 432 k-points, spin-polarised): 28 s on 4 vCPUs (Intel Xeon).", "NumPy and SciPy, dipolar sum over the spin density: 5 s on 4 vCPUs (Intel Xeon).", "r²SCAN single point with force-theorem magnetic anisotropy, continued from the converged state (8 atoms, 432 k-points, 3,456-point k-mesh for the non-self-consistent bands, spin-polarised): 5.2 min on 4 vCPUs (Intel Xeon).", "Together these used 23 vCPU-minutes."]}}